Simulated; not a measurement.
{"formula": "Ba4CaMg", "space_group": "P4/mmm", "property": "surface energy and work function", "of": {"face": "(1 0 0)", "termination": "half a plane of Ba2Mg, with Ba2Ca at 2.22 Å beneath it as cut"}, "method": {"name": "r²SCAN on a slab", "program": "dft", "known_error": "In our r²SCAN tests on four faces of Fe and Ni, work functions were 0.25 to 1.0 eV too low, and Fe's mean surface energy matched measurement; other magnets' are untested."}, "notes": ["The slab was started in the crystal's magnetic order, and no other was tried at the face.", "The surface stress is rough: in our test on one face of a metal, it went from 0.8 to 1.9 N/m with the mesh and the thickness.", "The cut leaves half of one plane on each side, and a face that ends in a whole plane can have very different values.", "The slab is bare and stoichiometric. A learned potential (PET-OMat) chose its cut and starting positions, from which r²SCAN relaxed it. A reconstruction may have been missed, and no other thickness was tried."], "caution": "Some of these results are doubtful; see the notes after them.", "structure": {"cell": {"a": 4.433, "c": 16.691}, "sites": [["Ba", "2g", 0, 0, 0.3739], ["Ba", "2h", 0.5, 0.5, 0.1678], ["Ca", "1a", 0, 0, 0], ["Mg", "1d", 0.5, 0.5, 0.5]], "relaxed_in": "r²SCAN", "starting_structure": "a calculated one from the Alexandria database", "slab": {"atoms": 36, "thickness_A": 13.3, "surface_cell": {"a": 8.85, "b": 17.27, "gamma": 104.9}}}, "values": {"surface_energy_J_per_m2": 0.45, "work_function_eV": 2.59, "tensile_surface_stress_averaged_over_directions_N_per_m": 0.1, "outer_atoms_move_out_from_slab_middle_A": {"Ba": -0.1, "Mg": -0.22}}, "ground_state": {"method": "r²SCAN", "program": "dft", "energy_above_hull_meV_per_atom": 22, "magnetic_order": "antiferromagnetic"}, "notes_on_the_results": {"notes": ["The final run, on a finer mesh than the relaxation's, leaves forces of up to 0.10 eV/Å, so the moves are rough.", "The cut breaks 10.8 Ba–Ba (4.44 to 4.66 Å), 5.4 Ba–Ca (4.19 to 4.22 Å) and 5.4 Ba–Mg (3.77 to 3.78 Å) bonds per nm², for the two new faces together.", "Another cut of this face gives 0.43 J/m², as the mean of its two sides.", "The remaining notes are on the crystal's structure and ground state.", "DFT often gives a metal weak moments that the real one lacks, so this one's may not be real.", "In its magnetic order, a distortion shifts atoms by up to 0.02 Å, which is averaged out in the structure that is given."]}, "run_times": {"this_property": ["The learned potential PET-OMat, first guess at the structure, which DFT may not use (12 atoms): 10 s on 4 vCPUs (Intel Xeon).", "The learned potential PET-OMat, screening and relaxations of candidate slabs, 3 runs (at most 96 atoms): from 35 s (1 face) to 2.6 min (13 faces) on 16 vCPUs, summing to 3.9 min.", "r²SCAN relaxation in a fixed cell, 7 runs (spin-polarised, cell with vacuum): from 77 s (12 atoms, 45 k-points, 5 steps) to 27 min (36 atoms, 15 k-points, 5 steps) on 16 vCPUs, summing to 82 min.", "r²SCAN single point, 10 runs (spin-polarised): from 85 s (12 atoms, 91 k-points, cell with vacuum) to 19 min (36 atoms, 28 k-points, cell with vacuum) on 16 vCPUs, summing to 75 min.", "Together these used 43 vCPU-hours.", "These runs were for 7 cuts of its faces together."]}}